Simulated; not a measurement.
{"formula": "LaIrAl4", "space_group": "Pmma", "property": "plasma frequency and Fermi velocity", "method": {"name": "r²SCAN", "program": "The DFT code and BoltzTraP2 26.3.1", "known_error": "In our tests on 28 metals, its plasma frequencies missed the measured ones by 13% in the median and were mostly too high, most of all in the magnets Fe and FeSn, at 1.7 and 2.6 times the measured."}, "notes": ["BoltzTraP2 interpolated the bands from 396 irreducible k-points. The sums over the Fermi surface are at 300 K, without spin–orbit coupling. The plasma frequency is Drude's, unscreened. All electrons are taken to have one mean free path λ, which isn't calculated. Correlations that make electrons heavier are left out."], "structure": {"cell": {"a": 7.788, "b": 4.169, "c": 7.109}, "sites": [["La", "2e", 0.25, 0, 0.3781], ["Ir", "2e", 0.25, 0, 0.8077], ["Al", "2a", 0, 0, 0], ["Al", "2f", 0.25, 0.5, 0.0419], ["Al", "4j", 0.0674, 0.5, 0.7037]], "relaxed_in": "r²SCAN", "starting_structure": "a calculated one from the Open Quantum Materials Database"}, "values": {"plasma_frequency_eV": 2.27, "rms_fermi_velocity_1e5_m_per_s": 4.89, "resistivity_times_mean_free_path_1e-16_ohm_m2": 49.9, "lowest_plasma_frequency_eV": 2.19, "highest_plasma_frequency_eV": 2.4, "resistivity_times_mean_free_path_along_best_axis_1e-16_ohm_m2": 45.4, "resistivity_times_mean_free_path_along_worst_axis_1e-16_ohm_m2": 54.1}, "ground_state": {"method": "r²SCAN", "program": "dft", "energy_above_hull_meV_per_atom": 44, "magnetic_order": "none"}, "notes_on_the_results": {"notes": ["The plasma frequency is 2.40 eV along c, 2.22 along b and 2.19 along a, with a root mean square of 2.27. On their own k-mesh, these sums have 0.16 states per eV and atom at the Fermi level.", "The resistivity times λ is 45.4 × 10⁻¹⁶ Ω m² along c, 50.9 along b and 54.1 along a, with a harmonic mean of 49.9."]}, "run_times": {"this_property": ["r²SCAN single point with band energies, 5 runs (12 atoms, 224 k-points): from 7 s (bands at 320 k-points) to 15 s (bands at 396 k-points) on 16 vCPUs, summing to 55 s.", "BoltzTraP2, band interpolation and Boltzmann transport, 3 runs (12 atoms): from 3 s (7 bands, 69 irreducible k-points) to 4 s (8 bands, 396 irreducible k-points) on 4 vCPUs, summing to 11 s.", "Together these used 15 vCPU-minutes."]}}